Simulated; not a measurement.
{"formula": "SrCu2Ga", "space_group": "R-3m", "property": "plasma frequency and Fermi velocity", "method": {"name": "r²SCAN", "program": "The DFT code and BoltzTraP2 26.3.1", "known_error": "In our tests on 28 metals, its plasma frequencies missed the measured ones by 13% in the median and were mostly too high, most of all in the magnets Fe and FeSn, at 1.7 and 2.6 times the measured."}, "notes": ["BoltzTraP2 interpolated the bands from 786 irreducible k-points. The sums over the Fermi surface are at 300 K, without spin–orbit coupling. The plasma frequency is Drude's, unscreened. All electrons are taken to have one mean free path λ, which isn't calculated. Correlations that make electrons heavier are left out."], "values": {"plasma_frequency_eV": 5.78, "rms_fermi_velocity_1e5_m_per_s": 7.5, "resistivity_times_mean_free_path_1e-16_ohm_m2": 12.6, "lowest_plasma_frequency_eV": 2.39, "highest_plasma_frequency_eV": 6.87, "resistivity_times_mean_free_path_along_best_axis_1e-16_ohm_m2": 9.21, "resistivity_times_mean_free_path_along_worst_axis_1e-16_ohm_m2": 47.3}, "structure": {"cell": {"a": 4.239, "c": 15.982}, "sites": [["Sr", "3a", 0, 0, 0], ["Cu", "6c", 0, 0, 0.1882], ["Ga", "3b", 0, 0, 0.5]], "relaxed_in": "r²SCAN", "starting_structure": "a measured one from the Crystallography Open Database"}, "ground_state": {"method": "r²SCAN", "program": "dft", "energy_above_hull_meV_per_atom": 0, "magnetic_order": "none"}, "notes_on_the_results": {"notes": ["The plasma frequency is 6.87 eV in the ab plane and 2.39 along c, with a root mean square of 5.78.", "The resistivity times λ is 9.21 × 10⁻¹⁶ Ω m² in the ab plane and 47.3 along c, with a harmonic mean of 12.6."]}, "run_times": {"this_property": ["r²SCAN single point with band energies, 4 runs (4 atoms, 675 k-points): from 8 s (bands at 320 k-points) to 14 s (bands at 264 k-points) on 4 vCPUs, summing to 40 s.", "r²SCAN single point with band energies (4 atoms, 675 k-points, bands at 786 k-points): 11 s on 16 vCPUs (AMD EPYC).", "BoltzTraP2, band interpolation and Boltzmann transport, 3 runs (4 atoms, 3 bands): from 4 s (133 irreducible k-points) to 7 s (786 irreducible k-points) on 4 vCPUs (AMD EPYC), summing to 15 s.", "Together these used 6.6 vCPU-minutes."]}}